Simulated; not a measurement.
{"formula": "TaN", "space_group": "Fm-3m", "property": "dilute substitutional solute", "of": {"solute": "Ba", "on_the_site_of": "Ta"}, "method": {"name": "r²SCAN supercell, relaxed in a fixed cell and corrected for its strain", "program": "dft", "known_error": "In pure non-magnetic metals, plain r²SCAN missed 22 measured heats of solution by 0.13 eV on average and up to 0.5, 32 changes of volume by 0.6 Å³ and up to 3.8, with transition metals' the worst, and 18 bindings with a vacancy by 0.07 eV and up to 0.2, and all three heats at saturation were 0.3 to 0.7 eV too high; no compound was checked."}, "notes": ["One atom of Ba took the place of one of Ta in a supercell of 54 atoms that repeats every 9.3 Å, and the atoms were relaxed in the fixed cell.", "No site between the atoms was calculated. Each relaxation kept its starting symmetry, so a lower form with less would have been missed. Zero-point motion and the entropy of vibrations are left out.", "The values leave out spin–orbit coupling."], "caution": "Some of these results are doubtful; see the notes after them.", "structure": {"cell": {"a": 4.396}, "sites": [["Ta", "4a", 0, 0, 0], ["N", "4b", 0.5, 0.5, 0.5]], "relaxed_in": "r²SCAN", "starting_structure": "a calculated one from the Materials Project"}, "values": {"replaces": "Ta", "heat_of_solution_from_its_element_eV": 0.82, "chemical_potential_of_the_replaced_atom_for_that_heat_from_its_element_eV": -0.6, "heat_of_solution_at_saturation_eV": 1.64, "change_of_volume_Å3_per_solute_atom": 21.3, "strongest_binding_with_a_neighbouring_vacancy_that_is_not_rare_at_that_chemical_potential_eV": null}, "ground_state": {"method": "r²SCAN", "program": "dft", "energy_above_hull_meV_per_atom": 397, "magnetic_order": "none"}, "notes_on_the_results": {"notes": ["With a vacancy of N at 2.20 Å, a check fails. The crystal itself has a lower form, into which the defect lets it relax. With the atom put back, the supercell of 54 atoms relaxes to 41 meV per atom under the crystal, or 2.20 eV in all. There N has moved furthest, by 0.30 Å, and to within 0.1 Å the space group is I4mm. The electrons or holes that it frees crowd the bands of so small a supercell, which can make its energy far too high. So any figure below for the binding energy is only as calculated, and doesn't count as a value.", "Its heat of solution on Ta is 0.82 eV, counted from bcc Ba (space group Im-3m). That is for the growth of the host that favours the solute most, with a chemical potential, counted from the element at 0 K, of −0.60 eV for Ta, in equilibrium with solid Ta₅N₆ from the Materials Project. At saturation the heat on Ta is 1.64 eV, with chemical potentials, counted from the elements at 0 K, of −0.81 eV for Ba and −0.60 eV for Ta, in equilibrium with solid Ba₂TaN₃ from the Materials Project. The higher that is, the less dissolves there. The other elements' sites weren't calculated, and may be cheaper. The host lies 289 meV per atom above its competing phases, which set the chemical potentials. Its own atoms' are on average that much higher, and one element's may be several times that, which would shift the heats.", "Relaxing moves the nearest atoms: 6 N by 0.30 Å outwards on average. By the cell's stress and the host's bulk modulus, each atom of Ba would swell the crystal by 21.3 Å³, or 200% of a mean atom's volume. For the fixed cell's strain, 0.56 eV has been taken off its energy there. For so large a misfit, larger cells changed the heats by up to 0.2 eV in our tests. No moment was put on the solute.", "Its binding energy with a vacancy of N at 2.20 Å is −4.33 eV, so they repel. There the Ba, which is on Ta, moves 0.13 Å towards the empty site. With other neighbours it is −2.77 eV for Ta at 3.11 Å. Each is counted from the solute and the vacancy in cells of their own, with every cell corrected for its strain. A lone vacancy takes −2.79 eV on N and −2.47 eV on Ta, in the growth for which the heat of solution is given. A kind that takes over 0.3 eV more than the cheapest is rare, and its binding doesn't count.", "With a vacancy of Ta at 3.11 Å, a check fails. The crystal itself has a lower form, into which the defect lets it relax. With the atom put back, the supercell of 54 atoms relaxes to 45 meV per atom under the crystal, or 2.43 eV in all. There Ta has moved furthest, by 0.28 Å, and to within 0.1 Å the space group is Imm2. The electrons or holes that it frees crowd the bands of so small a supercell, which can make its energy far too high. That bears on no value, but does on any figure above for that site or pair.", "The remaining notes are on the crystal's structure and ground state.", "The crystal lies 397 meV per atom above another structure of this formula, a measured one (COD 2106407) in space group P-62m."]}, "run_times": {"this_property": ["Choice of a supercell: 3 s on 16 vCPUs (Intel Xeon).", "r²SCAN single point, 4 runs: from 3 s (2 atoms, 21×21×21 k-mesh) to 43 s (54 atoms, 7×7×7 k-mesh) on 4 vCPUs, summing to 55 s.", "r²SCAN single point, 13 runs: from 12 s (53 atoms, 3×3×3 k-mesh, spin-polarised) to 2.3 min (53 atoms, 7×7×7 k-mesh) on 16 vCPUs (AMD EPYC), summing to 10 min.", "r²SCAN relaxation in a fixed cell, 10 runs (3×3×3 k-mesh): from 11 s (54 atoms, 5 steps) to 78 s (53 atoms, 16 steps) on 16 vCPUs, summing to 5.4 min.", "Together these used 4.3 vCPU-hours.", "Its runs, timed or not, include those on the perfect crystal, but not any shared ones behind its elements' energies and its competing phases."]}}